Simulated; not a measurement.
{"material": "Pd(111) on MoSi₂(101) (molybdenum disilicide structure)", "family": "metal films on ceramics with which they would react", "design": {"metal": "Pd(111)", "substrate": "MoSi2(101)"}, "interface": "Pd(111) on MoSi₂(101) (molybdenum disilicide structure)", "metal_structure": "fcc", "model": "A clean film on a clean face, at 0 K. It is strained to a common cell with at least six of its atoms to a layer, and never to a smaller one or a multiple of that, even where the two lattices match, so it usually meets the face at many different sites. The work of adhesion is the work to part them, or twice the metal's surface energy if that is less. The contact angle follows from it by the Young–Dupré equation.", "method": "r²SCAN+rVV10 with PAW at 450 eV, in the DFT code. The learned potential PET-MAD searched for the face's reconstruction and the film's placing, and DFT relaxed the lowest that it found, with the ceramic's lower half held and the film's outer layers rigid. There is no dipole correction. Each material's crystal and surface energy, and an insulator's band edges, were calculated once beforehand, and aren't among this design's timed runs.", "check_against_measurements": {"summary": "This method failed its check. On 45 pairs that would react, changes in the work of adhesion were 1.3 J/m² from those of liquid drops, mostly read at second hand, where 0.45 was allowed and predicting none gives 0.94. Under half of the large changes had the right sign. The drops' works were divided by 0.78, for temperature. A real drop lies on the products of its reaction, while this film lies on the unreacted crystal. The angle was not scored, and the height and any barrier are unchecked.", "properties": {}}, "work_of_adhesion_J_per_m2": 3.78, "work_to_part_J_per_m2": 4.33, "work_to_part_before_sides_relax_J_per_m2": 4.52, "work_to_part_by_PET_MAD_J_per_m2": 3.86, "given_back_as_sides_relax_J_per_m2": {"film": 0.11, "ceramic": 0.08}, "contact_angle_degrees": 0, "metal_surface_energy_J_per_m2": 1.89, "ceramic_surface_energy_mean_of_both_faces_J_per_m2": 2.61, "first_layer_above_highest_ceramic_atom_angstrom": 1.74, "first_layer_to_nearest_ceramic_atom": {"Pd–Si": {"least_angstrom": 2.2, "mean_angstrom": 2.35, "film_atoms": 12, "film_atoms_near_the_least": 11, "near_means_within_angstrom": 0.35}, "Pd–Mo": {"least_angstrom": 2.78, "mean_angstrom": 3.08, "film_atoms": 12, "film_atoms_near_the_least": 8, "near_means_within_angstrom": 0.35}}, "in_the_top_angstrom_of_a_cell_of_the_bare_face": "1 Si and 1 Mo", "area_angstrom2": 80.9, "film_principal_strains": [0.0224, 0.006], "angle_as_laid_between_film_shortest_in_plane_bond_and_face_shortest_repeat_degrees": 30.4, "k_mesh": [3, 3, 1], "crystals": ["MoSi₂ is indexed in I4/mmm, with a = 3.197 Å, c = 7.811 Å, as DFT relaxed it. It started from the Crystallography Open Database's entry 1010282, which PET-MAD relaxed first."], "structure_relaxed_by_PET_MAD": {"cell_angstrom": [[-7.893, 2.989, 0.0], [-3.397, -8.968, 0.0], [0.0, 0.0, 27.216]], "elements": ["Si", "Si", "Si", "Si", "Si", "Si", "Mo", "Mo", "Mo", "Mo", "Mo", "Mo", "Si", "Si", "Si", "Si", "Si", "Si", "Si", "Si", "Si", "Si", "Si", "Si", "Mo", "Mo", "Mo", "Mo", "Mo", "Mo", "Si", "Si", "Si", "Si", "Si", "Si", "Si", "Si", "Si", "Si", "Si", "Si", "Mo", "Mo", "Mo", "Mo", "Mo", "Mo", "Si", "Si", "Si", "Si", "Si", "Si", "Pd", "Pd", "Pd", "Pd", "Pd", "Pd", "Pd", "Pd", "Pd", "Pd", "Pd", "Pd", "Pd", "Pd", "Pd", "Pd", "Pd", "Pd", "Pd", "Pd", "Pd", "Pd", "Pd", "Pd", "Pd", "Pd", "Pd", "Pd", "Pd", "Pd", "Pd", "Pd", "Pd", "Pd", "Pd", "Pd", "Pd", "Pd", "Pd", "Pd", "Pd", "Pd", "Pd", "Pd", "Pd", "Pd", "Pd", "Pd"], "positions_angstrom": [[-5.556, -4.731, 5.5], [-10.069, -4.731, 5.5], [-4.424, -1.742, 5.5], [-8.937, -1.742, 5.5], [-6.689, -7.721, 5.5], [-7.804, 1.248, 5.5], [-3.338, -3.863, 6.389], [-7.851, -3.863, 6.389], [-2.206, -0.874, 6.389], [-6.719, -0.874, 6.389], [-4.47, -6.853, 6.389], [-5.586, 2.116, 6.389], [-10.152, -2.992, 7.295], [-6.771, -5.981, 7.295], [-9.02, -0.002, 7.295], [-5.639, -2.992, 7.295], [-7.887, 2.987, 7.295], [-4.507, -0.002, 7.295], [-4.507, -5.129, 8.276], [-9.02, -5.129, 8.276], [-3.375, -2.14, 8.276], [-7.888, -2.14, 8.276], [-5.64, -8.119, 8.276], [-6.755, 0.85, 8.276], [-2.248, -4.276, 9.281], [-6.761, -4.276, 9.281], [-1.116, -1.287, 9.281], [-5.628, -1.287, 9.281], [-3.38, -7.266, 9.281], [-4.496, 1.703, 9.281], [-4.51, -3.39, 10.28], [-9.02, -3.417, 10.258], [-3.389, -0.425, 10.324], [-7.897, -0.405, 10.3], [-5.657, -6.431, 10.276], [-6.781, 2.545, 10.297], [-3.38, -5.548, 11.161], [-7.907, -5.595, 11.232], [-2.246, -2.568, 11.298], [-6.748, -2.526, 11.246], [-1.114, 0.421, 11.303], [-5.607, 0.417, 11.307], [-5.673, -4.691, 12.104], [-10.161, -4.659, 12.166], [-4.521, -1.728, 12.248], [-9.056, -1.732, 12.174], [-3.369, 1.305, 12.25], [-7.892, 1.281, 12.221], [-3.475, -4.026, 13.14], [-7.914, -3.854, 12.985], [-2.291, -0.857, 13.183], [-6.822, -0.858, 13.196], [-4.447, -6.642, 13.112], [-5.665, 2.198, 13.185], [-16.609, -10.732, 14.851], [-18.791, -12.407, 14.91], [-15.089, -6.179, 14.86], [-17.116, -8.04, 14.932], [-19.278, -9.705, 15.176], [-21.459, -11.452, 14.902], [-17.636, -5.238, 14.932], [-19.809, -6.981, 14.892], [-14.001, -11.753, 14.669], [-16.282, -13.542, 15.062], [-12.27, -7.224, 15.005], [-14.463, -8.821, 15.017], [-15.051, -10.481, 17.182], [-17.235, -12.199, 17.243], [-13.394, -6.015, 17.267], [-15.547, -7.702, 17.245], [-17.651, -9.478, 17.268], [-19.875, -11.244, 17.267], [-16.005, -4.986, 17.211], [-18.176, -6.75, 17.217], [-20.367, -8.453, 17.247], [-14.599, -13.2, 17.195], [-18.624, -3.983, 17.25], [-12.887, -8.732, 17.25], [-13.476, -10.237, 19.47], [-15.641, -11.981, 19.47], [-11.778, -5.752, 19.47], [-13.942, -7.496, 19.47], [-16.107, -9.24, 19.47], [-18.272, -10.984, 19.47], [-14.409, -4.756, 19.47], [-16.574, -6.5, 19.47], [-18.738, -8.244, 19.47], [-20.903, -9.988, 19.47], [-17.04, -3.76, 19.47], [-19.204, -5.503, 19.47], [-16.673, -10.735, 21.716], [-18.838, -12.479, 21.716], [-14.975, -6.251, 21.716], [-17.14, -7.995, 21.716], [-19.304, -9.738, 21.716], [-21.469, -11.482, 21.716], [-17.606, -5.254, 21.716], [-19.771, -6.998, 21.716], [-14.042, -11.732, 21.716], [-16.207, -13.475, 21.716], [-12.344, -7.247, 21.716], [-14.509, -8.991, 21.716]]}, "structure_relaxed_by_DFT": {"cell_angstrom": [[-7.893, 2.989, 0.0], [-3.397, -8.968, 0.0], [0.0, 0.0, 27.216]], "elements": ["Si", "Si", "Si", "Si", "Si", "Si", "Mo", "Mo", "Mo", "Mo", "Mo", "Mo", "Si", "Si", "Si", "Si", "Si", "Si", "Si", "Si", "Si", "Si", "Si", "Si", "Mo", "Mo", "Mo", "Mo", "Mo", "Mo", "Si", "Si", "Si", "Si", "Si", "Si", "Si", "Si", "Si", "Si", "Si", "Si", "Mo", "Mo", "Mo", "Mo", "Mo", "Mo", "Si", "Si", "Si", "Si", "Si", "Si", "Pd", "Pd", "Pd", "Pd", "Pd", "Pd", "Pd", "Pd", "Pd", "Pd", "Pd", "Pd", "Pd", "Pd", "Pd", "Pd", "Pd", "Pd", "Pd", "Pd", "Pd", "Pd", "Pd", "Pd", "Pd", "Pd", "Pd", "Pd", "Pd", "Pd", "Pd", "Pd", "Pd", "Pd", "Pd", "Pd", "Pd", "Pd", "Pd", "Pd", "Pd", "Pd", "Pd", "Pd", "Pd", "Pd", "Pd", "Pd"], "positions_angstrom": [[-5.556, -4.731, 5.5], [-10.069, -4.731, 5.5], [-4.424, -1.742, 5.5], [-8.937, -1.742, 5.5], [-6.689, -7.721, 5.5], [-7.804, 1.248, 5.5], [-3.338, -3.863, 6.389], [-7.851, -3.863, 6.389], [-2.206, -0.874, 6.389], [-6.719, -0.874, 6.389], [-4.47, -6.853, 6.389], [-5.586, 2.116, 6.389], [-10.152, -2.992, 7.295], [-6.771, -5.981, 7.295], [-9.02, -0.002, 7.295], [-5.639, -2.992, 7.295], [-7.887, 2.987, 7.295], [-4.507, -0.002, 7.295], [-4.507, -5.129, 8.276], [-9.02, -5.129, 8.276], [-3.375, -2.14, 8.276], [-7.888, -2.14, 8.276], [-5.64, -8.119, 8.276], [-6.755, 0.85, 8.276], [-2.248, -4.276, 9.281], [-6.761, -4.276, 9.281], [-1.116, -1.287, 9.281], [-5.628, -1.287, 9.281], [-3.38, -7.266, 9.281], [-4.496, 1.703, 9.281], [-4.501, -3.396, 10.267], [-9.014, -3.42, 10.25], [-3.382, -0.429, 10.313], [-7.889, -0.413, 10.289], [-5.649, -6.431, 10.261], [-6.769, 2.546, 10.286], [-3.39, -5.547, 11.163], [-7.913, -5.585, 11.234], [-2.257, -2.577, 11.3], [-6.759, -2.531, 11.247], [-1.118, 0.434, 11.299], [-5.614, 0.418, 11.31], [-5.689, -4.686, 12.08], [-10.184, -4.648, 12.154], [-4.543, -1.733, 12.255], [-9.079, -1.727, 12.168], [-3.384, 1.324, 12.246], [-7.907, 1.289, 12.211], [-3.489, -4.037, 13.107], [-7.93, -3.85, 12.957], [-2.292, -0.845, 13.132], [-6.846, -0.874, 13.16], [-4.465, -6.629, 13.082], [-5.67, 2.224, 13.149], [-16.611, -10.737, 14.832], [-18.776, -12.412, 14.863], [-15.094, -6.188, 14.798], [-17.122, -8.055, 14.891], [-19.286, -9.712, 15.149], [-21.46, -11.465, 14.876], [-17.63, -5.245, 14.887], [-19.802, -6.991, 14.874], [-13.994, -11.759, 14.664], [-16.251, -13.56, 15.034], [-12.276, -7.237, 14.96], [-14.462, -8.838, 14.987], [-15.048, -10.483, 17.142], [-17.237, -12.202, 17.188], [-13.387, -6.021, 17.211], [-15.543, -7.7, 17.186], [-17.648, -9.48, 17.211], [-19.865, -11.262, 17.216], [-16.0, -4.996, 17.14], [-18.168, -6.75, 17.171], [-20.371, -8.458, 17.2], [-14.596, -13.201, 17.148], [-18.623, -3.986, 17.197], [-12.887, -8.738, 17.2], [-13.475, -10.243, 19.404], [-15.64, -11.987, 19.404], [-11.776, -5.759, 19.404], [-13.941, -7.503, 19.404], [-16.106, -9.247, 19.404], [-18.27, -10.991, 19.404], [-14.407, -4.763, 19.404], [-16.572, -6.507, 19.404], [-18.737, -8.25, 19.404], [-20.902, -9.994, 19.404], [-17.038, -3.766, 19.404], [-19.203, -5.51, 19.404], [-16.672, -10.742, 21.651], [-18.837, -12.486, 21.651], [-14.974, -6.258, 21.651], [-17.138, -8.001, 21.651], [-19.303, -9.745, 21.651], [-21.468, -11.489, 21.651], [-17.604, -5.261, 21.651], [-19.769, -7.005, 21.651], [-14.041, -11.738, 21.651], [-16.206, -13.482, 21.651], [-12.342, -7.254, 21.651], [-14.507, -8.998, 21.651]]}, "work_of_adhesion_is_capped": "The calculated work to part is larger than the metal's own work of cohesion, so the work of adhesion is the latter. The work to part is the interface's, and a margin of under about 0.1 J/m² doesn't settle which would break first.", "notes_on_the_results": {"warnings": ["By PET-MAD's energies of known phases, these two would react, by 0.39 eV an atom. This is their contact before any new phase has grown."]}, "run_times": ["search of a film's placings with PET-MAD (102 atoms): 91 s on 16 vCPUs (AMD EPYC).", "r²SCAN+rVV10 relaxation of a slab, 5 runs (48 to 102 atoms): 39 to 199 s each on 16 vCPUs (Intel Xeon)."]}